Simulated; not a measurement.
{"formula": "BaY2O4", "space_group": "Pnma", "property": "barrier to an ion's migration", "of": {"ion": "Ba", "charge": 2, "mechanism": "vacancy", "path": "the easiest"}, "method": {"name": "HSE06 in a supercell, on paths from nudged elastic bands in the learned potential PET-MAD", "program": "The DFT code, with UPET 0.3.1 and ASE 3.30 for the paths", "known_error": "In our tests on 21 barriers of charged defects in insulators, nearly all of them vacancies, HSE06 missed the measured one by 0.16 eV on average and was too low in 17, where r²SCAN missed by 0.13 eV."}, "notes": ["The barrier is the least energy, above the lowest form of one isolated vacancy, at which the hops that were found join into an endless path. The energy to make the vacancy, its binding to other defects, and zero-point motion are left out.", "The supercell has 84 atoms and repeats every 10.4 Å, with the crystal's lattice held. The vacancy is made by removing Ba²⁺, against a uniform background charge, so no polaron goes with it. The lattice is r²SCAN's, and HSE06's own could give another barrier. The potential has no notion of charge, so its own energies may be those of another charge.", "The potential's own figures come from structures that the learned potential PET-MAD relaxed and DFT didn't. The potential was trained on r²SCAN, and has no notion of charge.", "HSE06 samples the supercell's whole zone with one special k-point.", "Within one search, any second potential only recalculates the energies, with no atom moved, and its figures aren't given here.", "Fixed settings of the search for hops, unless a run says otherwise: BFGS relaxes the defect's forms to 0.015 eV/Å or for 150 steps, whichever comes first. Each hop is first relaxed halfway along, in up to 5 of the roomiest ways past the atoms in between. Only hops that may bear on a barrier, and a few more, get a band, by one of those ways. Another way gets one only if its middle lies below that band's top, so a lower way can be missed. A band starts with 5 to 9 images between its ends, and has springs of 1 eV/Å² and the improved tangent. FIRE moves it to 0.3 eV/Å or for 25 steps, and then, with its top image climbing and looser limits for the others, to 0.04 eV/Å or for 80 steps. A band that passes a resting place is split there. A top image that hasn't settled is then moved on its own, by BFGS. A hop is given up if its ends relax to other places, if over 0.12 eV/Å is left on its top image, or if an atom jumps over 2.2 Å between images. In a larger cell BFGS relaxes each form and saddle to 0.01 eV/Å or for 110 steps, with a saddle kept from moving along its unstable mode, or along its band if none is found. It counts as lost there if its fastest atom's distance to one of its 4 nearest neighbours changes by over 0.3 Å. Any band still running 120 minutes into the search is stopped, and so is any relaxation at 180 minutes.", "Fixed settings of the denser bands in PET-MAD: up to 12 hops that still have no saddle, and may decide the easiest path or the barrier that was asked for, get such bands from two starts, and keep the lower. Those have 7 to 35 images between their ends, whatever number the run has set, and springs of 5 eV/Å². FIRE moves them whole for up to 250 steps, and only then do their top images climb, by BFGS. They are given up 220 minutes into the search, and in this potential the search's other two limits on time are 180 minutes longer than usual.", "Fixed settings of DFT's correction of a hop: it takes up to 10 quasi-Newton steps, which start from the potential's force constants and move no atom over 0.2 Å. They end once the next is predicted to change the energy by under 0.02 eV, or 0.06 after the last that is allowed, and that change is added. A saddle whose first forces reach 0.15 eV/Å (rms) is also tested by a step off it, if any step is left. HSE06 takes its own such steps after the semilocal functional's, from that one's geometry and force constants wherever it has settled the cell.", "The remaining notes are on the crystal's structure and ground state.", "The gap in r²SCAN is typically 20 to 30% too narrow, by our tests."], "caution": "Some of these results are doubtful; see the notes after them.", "values": {"barrier_eV": 0.72, "path_crosses_the_crystal": "along b", "hops_calculated_in_DFT": [{"between": "two Ba sites", "length_Å": 3.46, "direction": "along b", "saddle_above_the_lowest_form_eV": 0.72}], "neighbours_of_the_moving_ion": {"at_the_limiting_saddle": "3 O at 2.39 to 2.55 Å, 4 more O at 3.26 to 3.35 Å and 7 Y at 3.44 to 3.94 Å", "nearest_other_atom_there": "Y at 4.08 Å", "nearest_O_there_had_they_not_moved": "2.16 to 2.24 Å", "nearest_O_when_it_is_on_its_lattice_site": "8 at 2.71 to 2.93 Å"}, "by_the_learned_potential_alone": {"barrier_without_size_correction_eV": null, "energies_along_the_limiting_hop_without_size_correction_eV": [0.0, 0.25, 0.65, 0.79, 0.63, 0.24, 0.0], "limiting_hop_bows_by_Å": 0.2}}, "structure": {"cell": {"a": 10.412, "b": 3.455, "c": 12.127}, "sites": [["Ba", "4c", 0.2468, 0.25, 0.1491], ["Y", "4c", 0.0735, 0.25, 0.3889], ["Y", "4c", 0.078, 0.25, 0.8911], ["O", "4c", 0.0709, 0.25, 0.5742], ["O", "4c", 0.2906, 0.25, 0.8405], ["O", "4c", 0.384, 0.25, 0.5183], ["O", "4c", 0.4813, 0.25, 0.283]], "relaxed_in": "r²SCAN", "starting_structure": "a calculated one from the Materials Project"}, "ground_state": {"method": "r²SCAN", "program": "dft", "energy_above_hull_meV_per_atom": 0, "magnetic_order": "none"}, "notes_on_the_results": {"notes": ["For the vacancy, DFT's energy is that of a structure which the potential relaxed and DFT didn't, since DFT's forces on it were already small.", "The barrier isn't corrected for the strain between the defect and its periodic copies, which is often worth 0.1 eV. The potential's correction, from a cell of 168 atoms (14.7 Å), wasn't applied, since its energies shift there against each other by up to 0.17 eV, which is more than strain would explain, so the cell's size may matter more than usual. With the larger cell's energies, the potential's own barrier would go from 0.79 to 0.62 eV. No elastic band was run there, and its forms and saddles were only relaxed again, so one of them may have turned into another. By a sum over point charges, the charge's interaction with its copies makes the barrier too high by about 0.9 eV divided by the static permittivity, which wasn't calculated.", "For comparison, r²SCAN by the DFT code puts the limiting saddle 0.80 eV above the same form of the vacancy, in the same supercell, where HSE06 has 0.72. r²SCAN's forces were already small for the vacancy and the saddle, which it left as the potential had relaxed them.", "On the vacancy as the potential had relaxed it, HSE06 found forces of 0.06 eV/Å (rms), for which the change from relaxing, under 0.02 eV, was only estimated. On the saddle as the potential had relaxed it, HSE06 found forces of 0.07 eV/Å (rms), and took 1 step, which moved atoms by up to 0.05 Å.", "The potential's own barrier has no value, since the top of a hop that may decide the barrier changes from 0.79 to 0.62 eV between supercells of 84 and 168 atoms. Taken as they stand, its energies give 0.79 eV in this supercell.", "The search follows a limited number of forms and hops, and can miss a lower path. Of 2 candidate hops, 1 was followed to a saddle.", "The remaining notes are on the crystal's structure and ground state.", "Learned potentials relaxed some other structures of this formula and put them higher, and DFT didn't calculate them, so one may still be lower."]}, "run_times": {"this_property": ["HSE06 single point, 4 runs: from 12 s (28 atoms, 10 k-points) to 63 s (83 atoms, 1 k-point, charged cell) on 16 vCPUs (AMD EPYC), summing to 3.2 min.", "r²SCAN single point, 3 runs: from 11 s (28 atoms, 10 k-points) to 34 s (83 atoms, 1 k-point, charged cell) on 4 vCPUs (AMD EPYC), summing to 70 s.", "The learned potential PET-MAD, relaxations and nudged elastic bands for a vacancy's hops, then single points of the smaller cell in PET-OMat (83 atoms, at least 1 path, minima and saddles relaxed again with 167 atoms): 1.9 min on 16 vCPUs (AMD EPYC).", "The learned potential PET-MAD, finite-difference Hessian to precondition DFT's steps, 2 runs (83 atoms): 67 to 69 s each on 4 vCPUs (AMD EPYC).", "Together these used 96 vCPU-minutes."]}}